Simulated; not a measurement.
{"formula": "Ni2RuRh", "space_group": "I-4m2", "property": "optical response and colour of a metal", "method": {"name": "r²SCAN", "program": "dft", "known_error": "In our tests on 21 metals, its reflectance near 633 nm missed the measured one by 4 percentage points in the median, but by 19 to 28 in copper, TiN and AuAl₂, and in an earlier test by 38 in VN."}, "notes": ["The spectrum is that of independent particles, without local fields or spin–orbit coupling. The free electrons' damping isn't calculated, but taken as 0.1 eV. The transitions between bands are smeared by 0.1 eV, and their lifetimes, which would smooth peaks and dips, are left out.", "A reflectance is a flat surface's at normal incidence, and the colour is that of its mirror reflection in daylight. They and ε are means over polarisations. The film is free-standing and has that mean ε, and the sunlight is AM1.5G. The sphere is far smaller than the wavelength, and a value for a range is a mean over photon energy.", "The lowest plasmon is taken as the first energy at which ε₁ rises through zero with an ε₂ under 2, or under 5 if that zero is sharp. The strongest peak of energy loss can lie far higher. Over 8 eV ε₁ often grazes zero, so the plasmon can be many eV wide, and another zero could have counted. Its energy hasn't been tested against measurement."], "values": {"unscreened_plasma_energy_of_free_electrons_eV": 5.64, "least_unscreened_plasma_energy_over_polarisations_eV": 3.32, "polarisation_of_plasmon_and_onset": "across c", "lowest_plasmon_eV": 9.02, "interband_onset_eV": null, "reflectance_percent": {"450 nm": 75, "550 nm": 78, "633 nm": 79, "650 nm": 78}, "permittivity_at_633_nm": {"ε1": -33, "ε2": 45}, "interband_ε2": {"0.5 eV": 120, "0.75 eV": 90, "1 eV": 82, "1.25 eV": 80, "1.5 eV": 76, "2 eV": 41, "3 eV": 17, "5 eV": 5.8}, "plasmonic_quality_−ε1/ε2_at_633_nm": 0.74, "colour_CIELAB": {"L*": 91, "a*": -1, "b*": 3, "C*": 3}, "sunlight_absorbed_by_an_opaque_piece_percent": 23, "daylight_through_a_10_nm_film_percent": 9, "width_of_hyperbolic_range_eV": 0.0, "absorption_of_a_small_sphere_in_water_um2_per_um3": {"400 to 700 nm": 7.1, "700 to 1350 nm": 1.7}, "mean_interband_ε2_from_800_to_2500_nm": 86}, "structure": {"cell": {"a": 3.594, "c": 7.464}, "sites": [["Ni", "2a", 0, 0, 0], ["Ni", "2c", 0, 0.5, 0.25], ["Ru", "2b", 0, 0, 0.5], ["Rh", "2d", 0, 0.5, 0.75]], "relaxed_in": "r²SCAN", "starting_structure": "a calculated one from the Alexandria database"}, "ground_state": {"method": "r²SCAN", "program": "dft", "energy_above_hull_meV_per_atom": 74, "magnetic_order": "none"}, "notes_on_the_results": {"notes": ["The free electrons' plasma energy is 5.64 eV (6.5 across c and 3.3 along c). The plasmon is given for light polarised across c, where the crystal conducts best. With the transitions between bands, the lowest plasmon lies at 9.02 eV, where that polarisation's ε₁ rises through zero and ε₂, with the free electrons' part, is 1.9.", "For light polarised across c, the ε₂ of the transitions between bands is already over 1 at 0.3 eV, the lowest energy that is looked at, so no onset is given. A clear window, in which it stays under 1 just above the plasmon, is looked for only where the plasmon lies under 5 eV.", "At 633 nm, depending on the polarisation, it reflects 77% across c and 81% along c, a contrast of 4 points.", "The absorption of a small sphere of it in water has no strong, clear peak between 0.5 and 5 eV, but rises to 78 μm² per μm³ by 5 eV. The sphere's plasmon needs ε₁ near −3.5 and a small ε₂.", "From 0.41 eV to 1.52 eV, ε₁ is negative for one polarisation and positive for another. But to count as hyperbolic it has to be larger in size than ε₂ in both, and no such range is 0.05 eV wide. Within that stretch it comes nearest at 0.67 eV, where ε is −84 + 118i across c and 56 + 87i along c."]}, "run_times": {"this_property": ["r²SCAN single point with independent-particle optics (4 atoms, 1,152 k-points, 288-point k-mesh for the optics, 73 bands, k·p interpolation between the k-points): 81 s on 4 vCPUs (Intel Xeon)."]}}